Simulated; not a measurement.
{"material": "Ti₃AlC₂ on InAs(001)", "family": "metallic compounds on III–V and II–VI semiconductors", "design": {"semiconductor": "InAs", "face": "(001)", "contact": "Ti3AlC2"}, "name": "Ti₃AlC₂ on InAs(001)", "semiconductor": "InAs", "semiconductor_face": "(001)", "contact": "Ti3AlC2", "contact_structure": "MAX phase", "contact_space_group": "P6_3/mmc", "spin": "none, so any magnetic order is left out", "terminating_element": null, "segregated_element": null, "method": "Periodic cells of alternating semiconductor and contact, each with two interfaces and its own orientation of the contact, which takes the strain. The learned potential PET-MAD chose each cell's endings and arrangement. Our DFT code then relaxed all but the semiconductor's middle in r²SCAN (PAW, 480 eV). A barrier joins r²SCAN's Fermi level to the bulk's HSE06 band edges through the electrostatic potential in that middle, with spin–orbit coupling in the valence edge. It and the interface energy are means of the cell's two interfaces. The interface energy is against the bulk semiconductor and the strained contact, whose strain energy is the learned potential's, at the chemical potentials given, which are in the middle of any range that is left free, and against the pure element for any added atoms. That with no reservoir has each cell at the potentials that favour it least, of those that the two crystals allow. A relaxation has settled once its forces are under 0.12 eV/Å and the next step promises under 0.03 eV, or once they are under 0.35 eV/Å and two steps have gained under 0.03 eV.", "check_against_measurements": {"summary": "This method failed its comparison with measurements on such contacts. Against 47 published barriers of cleanly laid contacts on III–V crystals, nearly all pure metals and two on an antimony-covered face, it was 0.30 eV off (root mean square), and 0.19 eV too low on average. The difference between two contacts on one crystal was 0.22 eV off, which is worse than the 0.17 eV of predicting none, though the difference between two semiconductors under one metal did beat that. These compounds, the ordered alloys and interface energies are unchecked. So these values are this method's, and aren't known to be a real contact's.", "properties": {}}, "notes": ["arsenic's chemical potential is against its layers as r²SCAN relaxed them, which lie much further apart than in grey arsenic", "every interface is clean and at 0 K; the search lets the outer 3 to 4 Å of each crystal mix, which for a reactive metal can take up most or all of the contact, as that may be only 11 Å thick", "the search is short and can miss the lowest arrangement, and the barriers have no image lowering or band bending", "the k-mesh is shifted to leave out the zone's centre, so states at a band's very edge aren't sampled; a negative barrier means that the Fermi level lies in the band, and its size is rough", "VASP supplied the band edges' small steps from the k-mesh to the true extrema, and the spin–orbit shift"], "caution": "Some of these results are doubtful; see the notes after them.", "electron_barrier_eV": -0.47, "hole_barrier_eV": 0.72, "hse06_band_gap_eV": 0.25, "interface_energy_J_per_m2": -0.99, "interface_energy_with_no_reservoir_J_per_m2": 1.25, "values_are": "means over the cells", "cells_without_a_result": 0, "barrier_standard_error_eV": 0.1, "barrier_standard_error_is": "from the 0.14 eV by which such a contact's cells usually scatter", "chemical_potentials_against_the_elements_eV": {"In": -0.39, "As": -0.39, "Ti": -0.62, "Al": -1.86, "C": -0.93}, "cells": [{"contact_face": "(0001)", "contact_strains_percent": [3.2, -5.1], "area_angstrom2": 111.9, "formula": "C84Al28As50In42Ti128", "electron_barrier_eV": -0.38, "hole_barrier_eV": 0.63, "interface_energy_J_per_m2": -1.03, "rough_electron_barriers_at_the_semiconductors_upper_and_lower_faces_from_the_field_in_its_middle_eV": [-0.51, -0.25], "depth_of_the_deepest_atom_whose_bonding_differs_from_the_bulks_angstrom": 4.6, "k_mesh": [4, 2, 1], "largest_force_eV_per_angstrom": 0.036, "relaxation_settled": true, "thickest_mixed_layer_angstrom": 0.7, "contact_atoms": 240, "contact_atoms_over_3.6_angstrom_from_the_semiconductors": 186, "structure_from_the_learned_potential": {"lattice_angstrom": [[4.319, 4.319, 0.0], [-12.957, 12.957, 0.0], [-0.854, 4.626, 48.95]], "species": ["Ti", "Ti", "Ti", "Ti", "Ti", "Ti", "Ti", "Ti", "Ti", "Ti", "Ti", "Ti", "Ti", "Ti", "C", "C", "C", "C", "C", "C", "C", "C", "C", "C", "C", "C", "C", "C", "Ti", "Ti", "Ti", "Ti", "Ti", "Ti", "Ti", "Ti", "Ti", "Ti", "Ti", "Ti", "Ti", "Ti", "As", "As", "As", "As", "As", "As", "As", "In", "Ti", "In", "In", "In", "In", "In", "As", "As", "As", "As", "As", "As", "In", "In", "In", "In", "In", "In", "As", "As", "As", "As", "As", "As", "In", "In", "In", "In", "In", "In", "As", "As", "As", "As", "As", "As", "In", "In", "In", "In", "In", "In", "As", "As", "As", "As", "As", "As", "In", "In", "In", "In", "In", "In", "As", "As", "As", "As", "As", "As", "In", "In", "In", "In", "In", "In", "As", "As", "As", "As", "As", "As", "In", "In", "In", "In", "In", "In", "Ti", "As", "As", "As", "As", "As", "As", "As", "Ti", "Ti", "Ti", "Ti", "Ti", "Ti", "Ti", "Ti", "Ti", "Ti", "Ti", "Ti", "Ti", "Ti", "C", "C", "C", "C", "C", "C", "C", "C", "C", "C", "C", "C", "C", "C", "Ti", "Ti", "Ti", "Ti", "Ti", "Ti", "Ti", "Ti", "Ti", "Ti", "Ti", "Ti", "Ti", "Ti", "C", "C", "C", "C", "C", "C", "C", "C", "C", "C", "C", "C", "C", "C", "Ti", "Ti", "Ti", "Ti", "Ti", "Ti", "Ti", "Ti", "Ti", "Ti", "Ti", "Ti", "Ti", "Ti", "Al", "Al", "Al", "Al", "Al", "Al", "Al", "Al", "Al", "Al", "Al", "Al", "Al", "Al", "Ti", "Ti", "Ti", "Ti", "Ti", "Ti", "Ti", "Ti", "Ti", "Ti", "Ti", "Ti", "Ti", "Ti", "C", "C", "C", "C", "C", "C", "C", "C", "C", "C", "C", "C", "C", "C", "Ti", "Ti", "Ti", "Ti", "Ti", "Ti", "Ti", "Ti", "Ti", "Ti", "Ti", "Ti", "Ti", "Ti", "C", "C", "C", "C", "C", "C", "C", "C", "C", "C", "C", "C", "C", "C", "Ti", "Ti", "Ti", "Ti", "Ti", "Ti", "Ti", "Ti", "Ti", "Ti", "Ti", "Ti", "Ti", "Ti", "Al", "Al", "Al", "Al", "Al", "Al", "Al", "Al", "Al", "Al", "Al", "Al", "Al", "Al", "Ti", "Ti", "Ti", "Ti", "Ti", "Ti", "Ti", "Ti", "Ti", "Ti", "Ti", "Ti", "Ti", "Ti", "C", "C", "C", "C", "C", "C", "C", "C", "C", "C", "C", "C", "C", "C"], "cartesian_positions_angstrom": [[-2.239, 10.391, -14.415], [-7.189, 9.15, -14.413], [1.751, 3.286, -14.391], [-5.026, 11.327, -14.408], [-0.398, 1.14, -14.388], [1.141, 6.389, -14.388], [-4.387, 8.246, -14.396], [-7.806, 12.254, -14.393], [-8.416, 15.32, -14.381], [-5.651, 14.395, -14.385], [-3.775, 5.154, -14.38], [-1.011, 4.232, -14.374], [-10.567, 13.168, -14.375], [-1.618, 7.329, -14.371], [-6.684, 10.884, -13.146], [2.244, 5.005, -13.118], [-2.65, 3.813, -13.106], [-7.29, 13.966, -13.115], [-3.883, 10.0, -13.108], [-6.067, 7.824, -13.107], [-12.223, 12.769, -13.074], [-3.266, 6.943, -13.074], [-1.108, 9.064, -13.048], [-4.531, 13.064, -13.06], [-0.494, 5.999, -13.03], [-10.054, 14.911, -13.024], [0.096, 2.888, -13.018], [-9.442, 11.844, -13.026], [3.372, 3.72, -12.034], [-4.963, 6.513, -12.053], [-5.536, 9.563, -12.046], [-8.312, 10.456, -12.048], [1.252, 1.521, -12.0], [-1.602, 2.427, -11.996], [-3.409, 11.699, -12.013], [-11.119, 11.413, -11.978], [0.596, 4.602, -11.981], [-2.162, 5.617, -11.967], [0.021, 7.739, -11.956], [-6.192, 12.575, -11.95], [-2.77, 8.688, -11.913], [-8.905, 13.558, -11.927], [-2.176, 10.598, -10.038], [-7.018, 14.12, -10.026], [-1.585, 7.246, -10.025], [-10.799, 13.22, -9.995], [-1.94, 3.91, -10.0], [-6.829, 10.532, -10.015], [2.172, 4.538, -9.956], [-4.22, 7.807, -9.247], [-4.495, 10.604, -9.285], [-8.882, 9.038, -8.902], [-4.118, 4.113, -8.367], [-12.936, 12.975, -8.407], [-8.738, 13.061, -8.279], [0.077, 4.247, -8.31], [-8.682, 10.827, -6.921], [-8.665, 15.219, -6.829], [-4.289, 6.366, -6.986], [-4.326, 10.786, -6.897], [0.018, 2.109, -6.847], [0.03, 6.361, -6.8], [-2.16, 10.797, -5.344], [-6.478, 10.797, -5.344], [2.16, 6.478, -5.344], [-2.16, 6.478, -5.344], [-10.797, 10.797, -5.344], [2.16, 2.16, -5.344], [-6.478, 8.638, -3.818], [-6.478, 12.957, -3.818], [-2.16, 4.319, -3.818], [-2.16, 8.638, -3.818], [-10.797, 12.957, -3.818], [2.16, 4.319, -3.818], [0.0, 8.638, -2.29], [-4.319, 8.638, -2.29], [-8.638, 17.276, -2.29], [0.0, 4.319, -2.29], [-4.319, 12.957, -2.29], [-8.638, 12.957, -2.29], [-4.319, 6.478, -0.764], [-4.319, 10.797, -0.764], [0.0, 2.16, -0.764], [0.0, 6.478, -0.764], [-8.638, 10.797, -0.764], [-8.638, 15.116, -0.764], [2.16, 6.478, 0.764], [-2.16, 6.478, 0.764], [-10.797, 10.797, 0.764], [2.16, 2.16, 0.764], [-2.16, 10.797, 0.764], [-6.478, 10.797, 0.764], [-2.16, 4.319, 2.29], [-2.16, 8.638, 2.29], [-10.797, 12.957, 2.29], [2.16, 4.319, 2.29], [-6.478, 8.638, 2.29], [-6.478, 12.957, 2.29], [-8.638, 17.276, 3.818], [0.0, 4.319, 3.818], [-4.319, 12.957, 3.818], [-8.638, 12.957, 3.818], [0.0, 8.638, 3.818], [-4.319, 8.638, 3.818], [0.0, 2.16, 5.344], [0.0, 6.478, 5.344], [-8.638, 10.797, 5.344], [-8.638, 15.116, 5.344], [-4.319, 6.478, 5.344], [-4.319, 10.797, 5.344], [-10.81, 10.778, 6.881], [2.144, 2.251, 6.798], [-2.117, 10.744, 6.868], [-6.481, 10.834, 6.911], [2.141, 6.492, 6.828], [-2.154, 6.502, 6.863], [-11.041, 13.037, 8.25], [-1.602, 8.604, 8.396], [-2.343, 4.297, 8.36], [2.226, 4.359, 8.38], [-6.474, 8.615, 8.433], [-6.518, 12.991, 8.568], [-3.951, 8.69, 9.336], [-0.054, 4.248, 9.555], [-8.894, 13.096, 9.688], [-0.011, 0.054, 10.067], [-3.889, 4.166, 10.569], [-5.191, 12.967, 10.934], [-6.505, 8.175, 10.93], [-4.239, 6.91, 11.37], [-0.64, 2.348, 11.331], [-9.355, 15.109, 11.4], [-0.736, 6.017, 11.388], [-3.214, 10.259, 11.432], [-10.175, 11.568, 11.457], [-6.987, 10.638, 11.49], [-2.901, 5.472, 13.229], [2.029, 6.616, 13.303], [-0.096, 4.425, 13.314], [-7.476, 15.514, 13.371], [-9.002, 10.282, 13.398], [-3.533, 8.519, 13.386], [-9.63, 13.339, 13.383], [-5.709, 6.36, 13.396], [0.551, 1.372, 13.37], [-0.681, 7.541, 13.378], [-6.852, 12.371, 13.456], [-4.102, 11.587, 13.459], [2.745, 3.449, 13.413], [-6.256, 9.399, 13.551], [-1.763, 4.029, 14.342], [-2.373, 7.136, 14.404], [-4.527, 4.994, 14.407], [3.188, 5.263, 14.391], [-6.379, 14.184, 14.472], [-11.301, 12.939, 14.445], [1.045, 3.072, 14.42], [-8.533, 12.017, 14.509], [0.397, 6.183, 14.458], [-5.132, 8.032, 14.549], [-7.917, 8.963, 14.571], [-9.148, 15.119, 14.537], [-3.001, 10.227, 14.57], [-5.753, 11.135, 14.594], [-3.394, 3.627, 15.723], [-1.251, 5.763, 15.724], [-4.005, 6.691, 15.765], [1.531, 4.852, 15.729], [-1.847, 8.867, 15.769], [-0.631, 2.686, 15.732], [-10.193, 11.618, 15.796], [-8.03, 13.788, 15.8], [-8.64, 16.875, 15.777], [-10.807, 14.696, 15.782], [-5.26, 12.88, 15.841], [-6.79, 7.619, 15.852], [-7.421, 10.709, 15.86], [-4.623, 9.792, 15.857], [-4.121, 11.532, 17.153], [-6.281, 9.37, 17.155], [-9.072, 10.297, 17.136], [-7.527, 15.54, 17.1], [-6.91, 12.456, 17.14], [-9.686, 13.378, 17.1], [0.49, 1.352, 17.064], [2.043, 6.595, 17.036], [2.654, 3.51, 17.067], [-0.119, 4.435, 17.036], [-2.884, 5.355, 17.052], [-5.649, 6.28, 17.108], [-0.724, 7.516, 17.049], [-3.489, 8.441, 17.106], [-2.989, 10.171, 18.21], [-5.147, 8.011, 18.204], [-7.946, 8.946, 18.228], [-6.42, 14.195, 18.21], [-5.785, 11.107, 18.231], [-8.579, 12.037, 18.208], [-11.356, 12.962, 18.175], [3.146, 5.246, 18.146], [-9.196, 15.123, 18.177], [0.988, 3.09, 18.143], [-1.774, 4.003, 18.133], [-4.536, 4.92, 18.16], [0.385, 6.166, 18.132], [-2.374, 7.082, 18.156], [-6.818, 7.58, 20.498], [-4.658, 9.74, 20.499], [-7.452, 10.679, 20.505], [-10.237, 11.608, 20.491], [-5.292, 12.839, 20.505], [-8.077, 13.768, 20.492], [-10.853, 14.692, 20.472], [-0.665, 2.653, 20.459], [-8.694, 16.851, 20.473], [1.493, 4.814, 20.459], [-1.269, 5.727, 20.46], [-4.037, 6.645, 20.477], [-3.43, 3.565, 20.46], [-1.878, 8.804, 20.478], [-3.007, 10.168, 22.785], [-5.167, 8.008, 22.786], [-7.946, 8.937, 22.789], [-6.408, 14.185, 22.788], [-5.787, 11.097, 22.789], [-8.567, 12.025, 22.788], [-11.345, 12.952, 22.781], [3.155, 5.238, 22.774], [-9.186, 15.111, 22.78], [0.996, 3.079, 22.774], [-1.777, 4.001, 22.773], [-4.55, 4.923, 22.779], [0.382, 6.16, 22.774], [-2.391, 7.082, 22.779], [-4.125, 11.519, 23.872], [-6.284, 9.359, 23.872], [-9.065, 10.288, 23.872], [-7.525, 15.535, 23.868], [-6.905, 12.448, 23.872], [-9.684, 13.375, 23.868], [0.496, 1.344, 23.862], [2.041, 6.586, 23.86], [2.656, 3.503, 23.862], [-0.118, 4.426, 23.86], [-2.891, 5.348, 23.863], [-5.666, 6.273, 23.868], [-0.732, 7.508, 23.864], [-3.506, 8.432, 23.868], [-6.794, 7.614, 25.176], [-4.634, 9.773, 25.176], [-7.413, 10.701, 25.177], [-10.193, 11.628, 25.175], [-5.254, 12.86, 25.177], [-8.033, 13.788, 25.175], [-10.81, 14.714, 25.171], [-0.628, 2.681, 25.169], [-8.651, 16.874, 25.171], [1.531, 4.841, 25.169], [-1.242, 5.763, 25.17], [-4.017, 6.687, 25.174], [-3.402, 3.604, 25.17], [-1.857, 8.847, 25.174], [-2.983, 10.184, 26.482], [-5.142, 8.025, 26.482], [-7.92, 8.952, 26.482], [-6.381, 14.198, 26.481], [-5.761, 11.111, 26.482], [-8.54, 12.038, 26.481], [-11.318, 12.965, 26.479], [3.182, 5.252, 26.478], [-9.159, 15.124, 26.479], [1.022, 3.092, 26.477], [-1.752, 4.016, 26.479], [-4.526, 4.94, 26.481], [0.408, 6.176, 26.479], [-2.367, 7.1, 26.481], [-4.099, 11.536, 27.567], [-6.259, 9.376, 27.568], [-9.038, 10.303, 27.566], [-7.498, 15.549, 27.565], [-6.878, 12.462, 27.566], [-9.657, 13.389, 27.565], [0.523, 1.358, 27.564], [-2.252, 2.282, 27.565], [2.682, 3.517, 27.564], [-0.092, 4.441, 27.565], [-2.866, 5.366, 27.567], [-5.641, 6.291, 27.568], [-0.707, 7.525, 27.567], [-3.482, 8.45, 27.568], [-6.759, 7.648, 29.871], [-4.598, 9.809, 29.871], [-7.378, 10.733, 29.866], [-10.162, 11.66, 29.864], [-5.218, 12.89, 29.866], [-8.0, 13.82, 29.864], [-10.781, 14.749, 29.867], [-0.598, 2.717, 29.871], [-8.622, 16.907, 29.868], [1.56, 4.873, 29.872], [-1.212, 5.796, 29.874], [-3.985, 6.724, 29.874], [-3.372, 3.639, 29.873], [-1.826, 8.884, 29.874], [-4.097, 11.54, 32.172], [-6.257, 9.383, 32.166], [-9.042, 10.303, 32.156], [-7.507, 15.548, 32.159], [-6.879, 12.464, 32.159], [-9.667, 13.39, 32.158], [0.513, 1.359, 32.166], [-2.261, 2.284, 32.174], [2.672, 3.517, 32.173], [-0.102, 4.439, 32.178], [-2.875, 5.366, 32.174], [-5.646, 6.296, 32.177], [-0.716, 7.525, 32.177], [-3.485, 8.455, 32.176], [-2.984, 10.194, 33.267], [-5.148, 8.036, 33.259], [-7.917, 8.959, 33.251], [-6.385, 14.199, 33.24], [-5.758, 11.118, 33.25], [-8.544, 12.036, 33.236], [-11.327, 12.966, 33.246], [3.173, 5.252, 33.256], [-9.169, 15.121, 33.244], [1.015, 3.091, 33.265], [-1.762, 4.014, 33.265], [-4.535, 4.941, 33.261], [0.402, 6.17, 33.265], [-2.375, 7.103, 33.263]]}, "structure_relaxed_in_r2scan": {"lattice_angstrom": [[4.319, 4.319, 0.0], [-12.957, 12.957, 0.0], [-1.001, 4.597, 48.823]], "species": ["Ti", "Ti", "Ti", "Ti", "Ti", "Ti", "Ti", "Ti", "Ti", "Ti", "Ti", "Ti", "Ti", "Ti", "C", "C", "C", "C", "C", "C", "C", "C", "C", "C", "C", "C", "C", "C", "Ti", "Ti", "Ti", "Ti", "Ti", "Ti", "Ti", "Ti", "Ti", "Ti", "Ti", "Ti", "Ti", "Ti", "As", "As", "As", "As", "As", "As", "As", "In", "Ti", "In", "In", "In", "In", "In", "As", "As", "As", "As", "As", "As", "In", "In", "In", "In", "In", "In", "As", "As", "As", "As", "As", "As", "In", "In", "In", "In", "In", "In", "As", "As", "As", "As", "As", "As", "In", "In", "In", "In", "In", "In", "As", "As", "As", "As", "As", "As", "In", "In", "In", "In", "In", "In", "As", "As", "As", "As", "As", "As", "In", "In", "In", "In", "In", "In", "As", "As", "As", "As", "As", "As", "In", "In", "In", "In", "In", "In", "Ti", "As", "As", "As", "As", "As", "As", "As", "Ti", "Ti", "Ti", "Ti", "Ti", "Ti", "Ti", "Ti", "Ti", "Ti", "Ti", "Ti", "Ti", "Ti", "C", "C", "C", "C", "C", "C", "C", "C", "C", "C", "C", "C", "C", "C", "Ti", "Ti", "Ti", "Ti", "Ti", "Ti", "Ti", "Ti", "Ti", "Ti", "Ti", "Ti", "Ti", "Ti", "C", "C", "C", "C", "C", "C", "C", "C", "C", "C", "C", "C", "C", "C", "Ti", "Ti", "Ti", "Ti", "Ti", "Ti", "Ti", "Ti", "Ti", "Ti", "Ti", "Ti", "Ti", "Ti", "Al", "Al", "Al", "Al", "Al", "Al", "Al", "Al", "Al", "Al", "Al", "Al", "Al", "Al", "Ti", "Ti", "Ti", "Ti", "Ti", "Ti", "Ti", "Ti", "Ti", "Ti", "Ti", "Ti", "Ti", "Ti", "C", "C", "C", "C", "C", "C", "C", "C", "C", "C", "C", "C", "C", "C", "Ti", "Ti", "Ti", "Ti", "Ti", "Ti", "Ti", "Ti", "Ti", "Ti", "Ti", "Ti", "Ti", "Ti", "C", "C", "C", "C", "C", "C", "C", "C", "C", "C", "C", "C", "C", "C", "Ti", "Ti", "Ti", "Ti", "Ti", "Ti", "Ti", "Ti", "Ti", "Ti", "Ti", "Ti", "Ti", "Ti", "Al", "Al", "Al", "Al", "Al", "Al", "Al", "Al", "Al", "Al", "Al", "Al", "Al", "Al", "Ti", "Ti", "Ti", "Ti", "Ti", "Ti", "Ti", "Ti", "Ti", "Ti", "Ti", "Ti", "Ti", "Ti", "C", "C", "C", "C", "C", "C", "C", "C", "C", "C", "C", "C", "C", "C"], "cartesian_positions_angstrom": [[-2.1, 10.432, -14.318], [-7.037, 9.199, -14.322], [1.909, 3.332, -14.285], [-4.88, 11.362, -14.318], [-0.239, 1.178, -14.273], [1.294, 6.431, -14.285], [-4.248, 8.286, -14.307], [-7.654, 12.291, -14.31], [-8.268, 15.368, -14.282], [-5.506, 14.433, -14.303], [-3.634, 5.199, -14.292], [-0.868, 4.268, -14.296], [-10.433, 13.222, -14.276], [-1.474, 7.372, -14.283], [-6.533, 10.942, -13.057], [2.404, 5.072, -12.975], [-2.506, 3.851, -13.025], [-7.13, 14.008, -13.04], [-3.751, 10.036, -13.029], [-5.911, 7.868, -13.008], [-12.07, 12.812, -12.968], [-3.117, 6.971, -13.001], [-0.965, 9.114, -12.976], [-4.374, 13.116, -12.991], [-0.352, 6.048, -12.967], [-9.911, 14.972, -12.946], [0.262, 2.935, -12.961], [-9.298, 11.868, -13.004], [3.532, 3.759, -11.896], [-4.801, 6.552, -11.96], [-5.396, 9.634, -11.939], [-8.165, 10.519, -11.975], [1.412, 1.585, -11.836], [-1.406, 2.505, -11.925], [-3.264, 11.736, -11.952], [-10.956, 11.451, -11.927], [0.747, 4.628, -11.92], [-2.009, 5.627, -11.917], [0.167, 7.779, -11.874], [-6.037, 12.648, -11.874], [-2.619, 8.72, -11.884], [-8.774, 13.599, -11.911], [-2.021, 10.656, -9.964], [-7.198, 14.187, -9.947], [-1.574, 7.217, -9.967], [-10.479, 13.015, -9.95], [-2.137, 3.854, -9.899], [-6.716, 10.713, -9.936], [1.925, 3.575, -9.885], [-4.186, 8.029, -9.204], [-4.376, 10.802, -9.274], [-8.933, 9.248, -9.059], [-4.271, 4.251, -8.322], [-13.14, 13.978, -9.384], [-8.779, 13.273, -7.894], [-0.026, 4.295, -8.198], [-8.662, 10.845, -6.9], [-8.668, 15.588, -6.812], [-4.291, 6.49, -6.964], [-4.32, 10.804, -6.878], [-0.041, 2.018, -6.91], [0.021, 6.456, -6.782], [-2.16, 10.797, -5.344], [-6.478, 10.797, -5.344], [2.16, 6.478, -5.344], [-2.16, 6.478, -5.344], [-10.797, 10.797, -5.344], [2.16, 2.16, -5.344], [-6.478, 8.638, -3.818], [-6.478, 12.957, -3.818], [-2.16, 4.319, -3.818], [-2.16, 8.638, -3.818], [-10.797, 12.957, -3.818], [2.16, 4.319, -3.818], [0.0, 8.638, -2.29], [-4.319, 8.638, -2.29], [-8.638, 17.276, -2.29], [0.0, 4.319, -2.29], [-4.319, 12.957, -2.29], [-8.638, 12.957, -2.29], [-4.319, 6.478, -0.764], [-4.319, 10.797, -0.764], [0.0, 2.16, -0.764], [0.0, 6.478, -0.764], [-8.638, 10.797, -0.764], [-8.638, 15.116, -0.764], [2.16, 6.478, 0.764], [-2.16, 6.478, 0.764], [-10.797, 10.797, 0.764], [2.16, 2.16, 0.764], [-2.16, 10.797, 0.764], [-6.478, 10.797, 0.764], [-2.16, 4.319, 2.29], [-2.16, 8.638, 2.29], [-10.797, 12.957, 2.29], [2.16, 4.319, 2.29], [-6.478, 8.638, 2.29], [-6.478, 12.957, 2.29], [-8.638, 17.276, 3.818], [0.0, 4.319, 3.818], [-4.319, 12.957, 3.818], [-8.638, 12.957, 3.818], [0.0, 8.638, 3.818], [-4.319, 8.638, 3.818], [0.0, 2.16, 5.344], [0.0, 6.478, 5.344], [-8.638, 10.797, 5.344], [-8.638, 15.116, 5.344], [-4.319, 6.478, 5.344], [-4.319, 10.797, 5.344], [-10.806, 10.751, 6.89], [2.15, 2.25, 6.826], [-2.132, 10.694, 6.877], [-6.476, 10.779, 6.939], [2.15, 6.459, 6.864], [-2.166, 6.543, 6.862], [-10.999, 13.014, 8.256], [-1.608, 8.592, 8.385], [-2.289, 4.3, 8.369], [2.357, 4.338, 8.432], [-6.512, 8.562, 8.461], [-6.464, 12.964, 8.575], [-3.945, 8.594, 9.356], [0.044, 4.285, 9.553], [-8.836, 13.047, 9.697], [0.144, 0.019, 10.219], [-3.256, 3.992, 10.857], [-5.087, 12.943, 10.923], [-6.442, 8.116, 10.965], [-4.172, 6.835, 11.434], [-0.584, 2.374, 11.341], [-9.37, 15.039, 11.431], [-0.635, 6.067, 11.404], [-3.184, 10.199, 11.455], [-10.189, 11.54, 11.463], [-6.947, 10.638, 11.491], [-2.906, 5.471, 13.351], [2.022, 6.635, 13.358], [-0.112, 4.446, 13.375], [-7.51, 15.541, 13.416], [-9.032, 10.3, 13.441], [-3.541, 8.496, 13.437], [-9.651, 13.339, 13.432], [-5.715, 6.368, 13.44], [0.511, 1.377, 13.416], [-0.699, 7.545, 13.432], [-6.867, 12.384, 13.461], [-4.117, 11.58, 13.483], [2.701, 3.474, 13.429], [-6.272, 9.394, 13.574], [-1.772, 4.042, 14.421], [-2.376, 7.152, 14.478], [-4.542, 4.997, 14.462], [3.172, 5.27, 14.439], [-6.396, 14.196, 14.493], [-11.316, 12.955, 14.48], [1.018, 3.088, 14.455], [-8.54, 12.023, 14.532], [0.381, 6.204, 14.5], [-5.151, 8.042, 14.586], [-7.933, 8.96, 14.586], [-9.177, 15.134, 14.545], [-3.022, 10.235, 14.585], [-5.773, 11.142, 14.599], [-3.404, 3.64, 15.774], [-1.253, 5.782, 15.773], [-4.021, 6.713, 15.807], [1.521, 4.867, 15.765], [-1.867, 8.887, 15.801], [-0.643, 2.704, 15.769], [-10.203, 11.627, 15.812], [-8.042, 13.795, 15.809], [-8.66, 16.887, 15.796], [-10.818, 14.714, 15.795], [-5.273, 12.885, 15.854], [-6.804, 7.636, 15.871], [-7.431, 10.716, 15.872], [-4.636, 9.806, 15.876], [-4.133, 11.55, 17.166], [-6.291, 9.388, 17.166], [-9.08, 10.313, 17.141], [-7.538, 15.557, 17.106], [-6.919, 12.474, 17.147], [-9.694, 13.395, 17.11], [0.484, 1.367, 17.084], [2.035, 6.615, 17.064], [2.647, 3.527, 17.084], [-0.123, 4.452, 17.065], [-2.891, 5.376, 17.085], [-5.663, 6.302, 17.133], [-0.732, 7.539, 17.086], [-3.504, 8.462, 17.13], [-2.997, 10.195, 18.226], [-5.156, 8.035, 18.225], [-7.954, 8.964, 18.239], [-6.422, 14.212, 18.21], [-5.794, 11.128, 18.24], [-8.584, 12.053, 18.211], [-11.358, 12.979, 18.182], [3.147, 5.264, 18.163], [-9.195, 15.137, 18.185], [0.99, 3.104, 18.162], [-1.773, 4.021, 18.161], [-4.539, 4.943, 18.182], [0.387, 6.181, 18.158], [-2.38, 7.103, 18.18], [-6.868, 7.587, 20.507], [-4.705, 9.747, 20.508], [-7.494, 10.677, 20.509], [-10.276, 11.607, 20.494], [-5.336, 12.842, 20.509], [-8.115, 13.767, 20.495], [-10.888, 14.693, 20.48], [-0.699, 2.649, 20.473], [-8.73, 16.851, 20.482], [1.456, 4.811, 20.474], [-1.31, 5.728, 20.474], [-4.082, 6.649, 20.491], [-3.467, 3.567, 20.475], [-1.923, 8.808, 20.489], [-3.008, 10.19, 22.79], [-5.168, 8.031, 22.79], [-7.946, 8.958, 22.791], [-6.405, 14.205, 22.788], [-5.786, 11.118, 22.79], [-8.564, 12.045, 22.789], [-11.342, 12.972, 22.783], [3.158, 5.258, 22.781], [-9.182, 15.131, 22.784], [0.999, 3.098, 22.78], [-1.776, 4.022, 22.78], [-4.55, 4.945, 22.785], [0.383, 6.182, 22.781], [-2.391, 7.105, 22.785], [-4.13, 11.543, 23.874], [-6.29, 9.383, 23.874], [-9.068, 10.311, 23.872], [-7.527, 15.557, 23.869], [-6.909, 12.47, 23.872], [-9.686, 13.398, 23.868], [0.494, 1.366, 23.866], [2.038, 6.608, 23.865], [2.654, 3.525, 23.866], [-0.121, 4.448, 23.865], [-2.896, 5.372, 23.868], [-5.672, 6.297, 23.871], [-0.737, 7.531, 23.868], [-3.512, 8.456, 23.871], [-6.802, 7.63, 25.173], [-4.642, 9.79, 25.173], [-7.42, 10.717, 25.172], [-10.198, 11.644, 25.169], [-5.26, 12.876, 25.172], [-8.039, 13.803, 25.17], [-10.815, 14.729, 25.168], [-0.634, 2.696, 25.166], [-8.656, 16.889, 25.168], [1.526, 4.856, 25.167], [-1.25, 5.78, 25.169], [-4.024, 6.704, 25.17], [-3.409, 3.62, 25.168], [-1.865, 8.864, 25.17], [-2.995, 10.196, 26.473], [-5.154, 8.037, 26.473], [-7.931, 8.963, 26.471], [-6.391, 14.209, 26.47], [-5.772, 11.123, 26.472], [-8.55, 12.05, 26.47], [-11.328, 12.976, 26.469], [3.172, 5.264, 26.469], [-9.168, 15.136, 26.468], [1.013, 3.104, 26.467], [-1.762, 4.028, 26.469], [-4.537, 4.952, 26.471], [0.398, 6.188, 26.469], [-2.378, 7.112, 26.471], [-4.116, 11.548, 27.555], [-6.277, 9.389, 27.555], [-9.054, 10.315, 27.553], [-7.513, 15.561, 27.552], [-6.894, 12.475, 27.553], [-9.673, 13.401, 27.552], [0.508, 1.371, 27.553], [-2.267, 2.295, 27.553], [2.667, 3.53, 27.552], [-0.106, 4.454, 27.553], [-2.883, 5.378, 27.555], [-5.658, 6.302, 27.555], [-0.723, 7.538, 27.555], [-3.499, 8.462, 27.556], [-6.729, 7.673, 29.852], [-4.57, 9.835, 29.851], [-7.35, 10.759, 29.846], [-10.132, 11.681, 29.84], [-5.187, 12.918, 29.844], [-7.968, 13.845, 29.841], [-10.75, 14.774, 29.845], [-0.57, 2.75, 29.852], [-8.59, 16.936, 29.846], [1.589, 4.906, 29.854], [-1.181, 5.825, 29.855], [-3.955, 6.747, 29.854], [-3.344, 3.667, 29.856], [-1.797, 8.903, 29.854], [-4.105, 11.547, 32.144], [-6.266, 9.387, 32.142], [-9.051, 10.311, 32.128], [-7.511, 15.556, 32.124], [-6.886, 12.47, 32.133], [-9.67, 13.394, 32.127], [0.501, 1.371, 32.136], [-2.267, 2.294, 32.155], [2.663, 3.529, 32.145], [-0.111, 4.457, 32.16], [-2.876, 5.377, 32.158], [-5.653, 6.304, 32.154], [-0.721, 7.533, 32.156], [-3.493, 8.46, 32.146], [-2.988, 10.198, 33.234], [-5.149, 8.04, 33.231], [-7.926, 8.968, 33.222], [-6.389, 14.207, 33.21], [-5.765, 11.124, 33.219], [-8.549, 12.047, 33.21], [-11.329, 12.975, 33.21], [3.169, 5.262, 33.228], [-9.169, 15.129, 33.205], [1.011, 3.101, 33.231], [-1.762, 4.024, 33.247], [-4.534, 4.952, 33.24], [0.397, 6.19, 33.252], [-2.378, 7.111, 33.239]]}}, {"contact_face": "(0001)", "contact_strains_percent": [-0.5, -4.2], "area_angstrom2": 93.3, "formula": "C48Al12As46In40Ti73", "electron_barrier_eV": -0.57, "hole_barrier_eV": 0.82, "interface_energy_J_per_m2": -0.94, "rough_electron_barriers_at_the_semiconductors_upper_and_lower_faces_from_the_field_in_its_middle_eV": [-0.46, -0.67], "k_mesh": [4, 2, 1], "largest_force_eV_per_angstrom": 0.094, "relaxation_settled": true, "thickest_mixed_layer_angstrom": 0.6, "contact_atoms": 133, "contact_atoms_over_3.6_angstrom_from_the_semiconductors": 89, "structure_from_the_learned_potential": {"lattice_angstrom": [[4.319, 4.319, 0.0], [-12.957, 8.638, 0.0], [0.081, 0.313, 42.655]], "species": ["Ti", "Ti", "Ti", "Ti", "Ti", "Ti", "Ti", "Ti", "Ti", "Ti", "Ti", "Ti", "C", "C", "C", "C", "C", "C", "C", "C", "C", "C", "C", "C", "Ti", "Ti", "Ti", "Ti", "Ti", "Ti", "Ti", "Ti", "Ti", "Ti", "Ti", "Ti", "As", "As", "As", "As", "As", "In", "Ti", "In", "In", "In", "In", "As", "As", "As", "As", "As", "In", "In", "In", "In", "In", "As", "As", "As", "As", "As", "In", "In", "In", "In", "In", "As", "As", "As", "As", "As", "In", "In", "In", "In", "In", "As", "As", "As", "As", "As", "In", "In", "In", "In", "In", "As", "As", "As", "As", "As", "In", "In", "In", "In", "In", "As", "As", "As", "As", "As", "In", "In", "In", "In", "In", "As", "As", "As", "As", "As", "In", "In", "In", "In", "In", "As", "As", "As", "As", "As", "As", "Ti", "Ti", "Ti", "Ti", "Ti", "Ti", "Ti", "Ti", "Ti", "Ti", "Ti", "Ti", "C", "C", "C", "C", "C", "C", "C", "C", "C", "C", "C", "C", "Ti", "Ti", "Ti", "Ti", "Ti", "Ti", "Ti", "Ti", "Ti", "Ti", "Ti", "Ti", "C", "C", "C", "C", "C", "C", "C", "C", "C", "C", "C", "C", "Ti", "Ti", "Ti", "Ti", "Ti", "Ti", "Ti", "Ti", "Ti", "Ti", "Ti", "Ti", "Al", "Al", "Al", "Al", "Al", "Al", "Al", "Al", "Al", "Al", "Al", "Al", "Ti", "Ti", "Ti", "Ti", "Ti", "Ti", "Ti", "Ti", "Ti", "Ti", "Ti", "Ti", "C", "C", "C", "C", "C", "C", "C", "C", "C", "C", "C", "C"], "cartesian_positions_angstrom": [[0.933, 3.421, -17.375], [-9.121, 11.327, -17.368], [-1.226, 1.258, -17.365], [-11.299, 9.16, -17.364], [-5.541, 7.719, -17.327], [-8.426, 8.437, -17.337], [-4.83, 4.844, -17.324], [-2.654, 7.017, -17.328], [0.219, 6.294, -17.334], [-7.702, 5.562, -17.314], [-1.943, 4.135, -17.332], [-6.264, 10.611, -17.326], [2.154, 2.21, -16.09], [-0.741, 2.929, -16.078], [-4.33, 6.517, -16.047], [1.41, 5.102, -16.059], [-0.006, 0.046, -16.062], [-10.125, 7.98, -16.036], [-7.23, 7.237, -16.004], [-7.924, 10.115, -16.007], [-5.078, 9.39, -15.977], [-1.436, 5.806, -15.989], [-6.5, 4.369, -15.959], [-3.609, 3.63, -15.974], [2.637, 3.88, -15.02], [0.48, 1.736, -15.014], [-3.139, 5.333, -14.963], [-9.631, 9.672, -14.963], [-6.757, 8.914, -14.943], [-8.946, 6.767, -14.918], [-0.932, 7.447, -14.913], [-6.026, 6.045, -14.869], [-3.847, 8.196, -14.868], [-0.204, 4.556, -14.878], [-2.372, 2.39, -14.865], [-7.477, 11.805, -14.856], [-7.832, 5.731, -12.957], [-9.298, 11.436, -12.921], [-4.166, 6.357, -12.898], [-0.527, 2.687, -12.855], [0.137, 6.26, -12.843], [-11.213, 9.403, -12.508], [1.49, 4.051, -12.382], [-6.303, 10.513, -12.208], [-2.062, 6.51, -11.33], [-6.131, 6.397, -11.107], [-2.258, 2.316, -10.887], [-10.808, 8.235, -10.228], [-6.451, 8.749, -10.134], [2.118, 4.176, -9.934], [-2.084, 8.556, -9.72], [-2.18, 4.514, -9.632], [-8.681, 8.671, -8.622], [-12.86, 8.511, -8.533], [-4.401, 8.756, -8.422], [0.071, 4.274, -8.259], [-4.343, 4.359, -8.135], [0.017, 2.03, -6.919], [-8.641, 6.584, -6.934], [-8.649, 10.738, -6.943], [0.015, 6.447, -6.802], [-4.337, 6.609, -6.846], [-6.478, 10.797, -5.344], [-2.16, 6.478, -5.344], [-6.478, 6.478, -5.344], [2.16, 2.16, -5.344], [-2.16, 2.16, -5.344], [-10.797, 8.638, -3.818], [-6.478, 4.319, -3.818], [-6.478, 8.638, -3.818], [2.16, 4.319, -3.818], [-2.16, 4.319, -3.818], [-4.319, 8.638, -2.29], [0.0, 4.319, -2.29], [-4.319, 4.319, -2.29], [-8.638, 8.638, -2.29], [0.0, 0.0, -2.29], [-8.638, 6.478, -0.764], [0.0, 6.478, -0.764], [-4.319, 6.478, -0.764], [-8.638, 10.797, -0.764], [0.0, 2.16, -0.764], [-2.16, 6.478, 0.764], [2.16, 2.16, 0.764], [-2.16, 2.16, 0.764], [-6.478, 6.478, 0.764], [-6.478, 10.797, 0.764], [-6.478, 4.319, 2.29], [2.16, 4.319, 2.29], [-2.16, 4.319, 2.29], [-6.478, 8.638, 2.29], [-10.797, 8.638, 2.29], [0.0, 4.319, 3.818], [-8.638, 8.638, 3.818], [0.0, 0.0, 3.818], [-4.319, 4.319, 3.818], [-4.319, 8.638, 3.818], [0.0, 6.478, 5.344], [-8.638, 10.797, 5.344], [0.0, 2.16, 5.344], [-4.319, 6.478, 5.344], [-8.638, 6.478, 5.344], [2.174, 2.077, 6.856], [-6.487, 6.659, 6.895], [-6.462, 10.689, 6.952], [-2.163, 2.201, 6.804], [-2.159, 6.519, 6.791], [2.007, 4.321, 8.234], [-2.167, 8.67, 8.268], [-2.224, 4.37, 8.325], [-10.764, 8.608, 8.518], [-6.777, 8.656, 8.628], [-0.17, -0.012, 9.686], [-4.392, 8.559, 9.632], [-4.39, 4.371, 9.803], [-0.095, 4.383, 9.828], [-9.53, 8.434, 10.903], [-0.769, 2.096, 11.358], [1.759, 2.639, 11.438], [-4.229, 6.503, 11.405], [0.17, 6.552, 11.42], [-7.881, 6.03, 11.45], [-8.216, 11.022, 11.49], [2.782, 4.126, 13.409], [-3.812, 8.515, 13.372], [-5.973, 6.35, 13.385], [-2.3, 2.697, 13.406], [-0.142, 4.878, 13.404], [-9.56, 9.953, 13.479], [-6.697, 9.314, 13.45], [-5.195, 3.446, 13.428], [-8.834, 7.106, 13.493], [-3.067, 5.654, 13.467], [-11.634, 7.799, 13.552], [0.59, 2.012, 13.592], [1.521, 5.368, 14.48], [-7.131, 7.589, 14.509], [-6.445, 4.679, 14.471], [-3.539, 3.944, 14.485], [-4.996, 9.712, 14.533], [-1.354, 6.109, 14.502], [-0.654, 3.236, 14.574], [0.076, 0.329, 14.605], [-4.267, 6.825, 14.555], [-7.845, 10.439, 14.623], [-10.0, 8.293, 14.66], [2.262, 2.534, 14.658], [-5.46, 8.038, 15.842], [-7.617, 5.874, 15.848], [0.308, 6.594, 15.838], [-1.862, 4.44, 15.841], [-2.58, 7.328, 15.834], [1.031, 3.739, 15.877], [-8.322, 8.763, 15.894], [-4.753, 5.153, 15.837], [-1.145, 1.553, 15.877], [-6.159, 10.913, 15.912], [-9.047, 11.642, 15.921], [-11.198, 9.484, 15.931], [-9.524, 9.961, 17.23], [-6.643, 9.233, 17.203], [-11.684, 7.8, 17.23], [-8.8, 7.072, 17.198], [-5.937, 6.355, 17.157], [-3.065, 5.643, 17.151], [-0.187, 4.931, 17.167], [-3.775, 8.517, 17.156], [-5.218, 3.477, 17.148], [-2.343, 2.767, 17.166], [0.537, 2.051, 17.207], [2.701, 4.21, 17.208], [2.213, 2.538, 18.315], [-7.848, 10.441, 18.321], [0.055, 0.379, 18.313], [-10.005, 8.28, 18.317], [-7.127, 7.556, 18.291], [-4.263, 6.845, 18.264], [-1.395, 6.135, 18.265], [-4.967, 9.715, 18.293], [-6.42, 4.684, 18.263], [-3.552, 3.976, 18.262], [-0.676, 3.263, 18.282], [1.482, 5.422, 18.284], [-11.225, 9.496, 20.6], [-8.337, 8.762, 20.605], [-9.068, 11.655, 20.6], [-6.175, 10.924, 20.606], [-7.624, 5.889, 20.598], [-4.76, 5.182, 20.586], [-1.889, 4.472, 20.584], [-5.465, 8.048, 20.598], [-2.602, 7.341, 20.586], [0.271, 6.632, 20.585], [-1.166, 1.593, 20.59], [0.993, 3.752, 20.591], [2.214, 2.531, 22.882], [-7.858, 10.439, 22.894], [0.054, 0.373, 22.881], [-10.017, 8.281, 22.895], [-7.143, 7.562, 22.909], [-4.271, 6.849, 22.909], [-1.398, 6.138, 22.898], [-4.985, 9.722, 22.911], [-6.431, 4.691, 22.909], [-3.555, 3.981, 22.898], [-0.676, 3.26, 22.885], [1.485, 5.421, 22.889], [-9.534, 9.958, 23.988], [-6.659, 9.236, 24.014], [-11.694, 7.797, 23.989], [-8.816, 7.073, 24.016], [-5.942, 6.357, 24.022], [-3.065, 5.647, 24.012], [-0.189, 4.934, 23.992], [-3.781, 8.519, 24.02], [-5.222, 3.486, 24.009], [-2.347, 2.775, 23.995], [0.536, 2.049, 23.976], [2.7, 4.206, 23.978]]}, "structure_relaxed_in_r2scan": {"lattice_angstrom": [[4.319, 4.319, 0.0], [-12.957, 8.638, 0.0], [0.058, 0.311, 42.603]], "species": ["Ti", "Ti", "Ti", "Ti", "Ti", "Ti", "Ti", "Ti", "Ti", "Ti", "Ti", "Ti", "C", "C", "C", "C", "C", "C", "C", "C", "C", "C", "C", "C", "Ti", "Ti", "Ti", "Ti", "Ti", "Ti", "Ti", "Ti", "Ti", "Ti", "Ti", "Ti", "As", "As", "As", "As", "As", "In", "Ti", "In", "In", "In", "In", "As", "As", "As", "As", "As", "In", "In", "In", "In", "In", "As", "As", "As", "As", "As", "In", "In", "In", "In", "In", "As", "As", "As", "As", "As", "In", "In", "In", "In", "In", "As", "As", "As", "As", "As", "In", "In", "In", "In", "In", "As", "As", "As", "As", "As", "In", "In", "In", "In", "In", "As", "As", "As", "As", "As", "In", "In", "In", "In", "In", "As", "As", "As", "As", "As", "In", "In", "In", "In", "In", "As", "As", "As", "As", "As", "As", "Ti", "Ti", "Ti", "Ti", "Ti", "Ti", "Ti", "Ti", "Ti", "Ti", "Ti", "Ti", "C", "C", "C", "C", "C", "C", "C", "C", "C", "C", "C", "C", "Ti", "Ti", "Ti", "Ti", "Ti", "Ti", "Ti", "Ti", "Ti", "Ti", "Ti", "Ti", "C", "C", "C", "C", "C", "C", "C", "C", "C", "C", "C", "C", "Ti", "Ti", "Ti", "Ti", "Ti", "Ti", "Ti", "Ti", "Ti", "Ti", "Ti", "Ti", "Al", "Al", "Al", "Al", "Al", "Al", "Al", "Al", "Al", "Al", "Al", "Al", "Ti", "Ti", "Ti", "Ti", "Ti", "Ti", "Ti", "Ti", "Ti", "Ti", "Ti", "Ti", "C", "C", "C", "C", "C", "C", "C", "C", "C", "C", "C", "C"], "cartesian_positions_angstrom": [[0.966, 3.415, -17.353], [-9.095, 11.325, -17.34], [-1.192, 1.252, -17.349], [-11.264, 9.158, -17.334], [-5.512, 7.713, -17.316], [-8.4, 8.44, -17.325], [-4.801, 4.84, -17.31], [-2.632, 7.002, -17.313], [0.246, 6.282, -17.317], [-7.675, 5.559, -17.307], [-1.911, 4.124, -17.31], [-6.233, 10.61, -17.315], [2.188, 2.204, -16.054], [-0.705, 2.917, -16.061], [-4.306, 6.497, -16.041], [1.44, 5.094, -16.056], [0.026, 0.045, -16.035], [-10.085, 7.975, -16.015], [-7.203, 7.245, -16.006], [-7.896, 10.118, -16.002], [-5.045, 9.396, -15.986], [-1.428, 5.805, -15.981], [-6.475, 4.364, -15.991], [-3.588, 3.631, -15.971], [2.664, 3.888, -15.005], [0.51, 1.737, -14.987], [-3.12, 5.321, -14.93], [-9.577, 9.653, -14.939], [-6.724, 8.907, -14.944], [-8.891, 6.767, -14.918], [-0.933, 7.454, -14.922], [-6.004, 6.032, -14.902], [-3.821, 8.184, -14.902], [-0.177, 4.563, -14.889], [-2.352, 2.389, -14.898], [-7.426, 11.8, -14.868], [-7.822, 5.56, -12.98], [-9.274, 11.458, -12.908], [-4.294, 6.449, -12.907], [-0.554, 2.738, -12.876], [0.164, 6.281, -12.865], [-11.186, 9.431, -12.514], [1.465, 4.076, -12.401], [-6.36, 10.569, -12.242], [-2.092, 6.5, -11.447], [-6.246, 6.393, -11.087], [-2.23, 2.275, -10.89], [-10.829, 8.265, -10.193], [-6.484, 8.78, -10.132], [2.109, 4.131, -9.911], [-2.112, 8.515, -9.732], [-2.199, 4.513, -9.678], [-8.706, 8.691, -8.615], [-12.885, 8.549, -8.522], [-4.419, 8.741, -8.431], [0.051, 4.289, -8.29], [-4.346, 4.354, -8.172], [0.006, 2.058, -6.894], [-8.64, 6.582, -6.926], [-8.649, 10.758, -6.92], [0.013, 6.454, -6.801], [-4.343, 6.595, -6.84], [-6.478, 10.797, -5.344], [-2.16, 6.478, -5.344], [-6.478, 6.478, -5.344], [2.16, 2.16, -5.344], [-2.16, 2.16, -5.344], [-10.797, 8.638, -3.818], [-6.478, 4.319, -3.818], [-6.478, 8.638, -3.818], [2.16, 4.319, -3.818], [-2.16, 4.319, -3.818], [-4.319, 8.638, -2.29], [0.0, 4.319, -2.29], [-4.319, 4.319, -2.29], [-8.638, 8.638, -2.29], [0.0, 0.0, -2.29], [-8.638, 6.478, -0.764], [0.0, 6.478, -0.764], [-4.319, 6.478, -0.764], [-8.638, 10.797, -0.764], [0.0, 2.16, -0.764], [-2.16, 6.478, 0.764], [2.16, 2.16, 0.764], [-2.16, 2.16, 0.764], [-6.478, 6.478, 0.764], [-6.478, 10.797, 0.764], [-6.478, 4.319, 2.29], [2.16, 4.319, 2.29], [-2.16, 4.319, 2.29], [-6.478, 8.638, 2.29], [-10.797, 8.638, 2.29], [0.0, 4.319, 3.818], [-8.638, 8.638, 3.818], [0.0, 0.0, 3.818], [-4.319, 4.319, 3.818], [-4.319, 8.638, 3.818], [0.0, 6.478, 5.344], [-8.638, 10.797, 5.344], [0.0, 2.16, 5.344], [-4.319, 6.478, 5.344], [-8.638, 6.478, 5.344], [2.173, 2.087, 6.877], [-6.479, 6.656, 6.909], [-6.474, 10.71, 6.963], [-2.166, 2.191, 6.834], [-2.154, 6.499, 6.82], [1.986, 4.318, 8.265], [-2.138, 8.671, 8.273], [-2.215, 4.36, 8.366], [-10.764, 8.618, 8.534], [-6.78, 8.666, 8.618], [-0.175, -0.004, 9.719], [-4.379, 8.617, 9.635], [-4.377, 4.401, 9.875], [-0.1, 4.344, 9.924], [-9.582, 8.399, 10.966], [-0.849, 2.045, 11.382], [1.827, 2.584, 11.452], [-4.3, 6.598, 11.417], [0.143, 6.548, 11.434], [-7.794, 5.982, 11.482], [-8.182, 11.014, 11.47], [2.764, 4.129, 13.443], [-3.801, 8.51, 13.414], [-5.966, 6.344, 13.413], [-2.312, 2.723, 13.412], [-0.165, 4.876, 13.434], [-9.541, 9.949, 13.507], [-6.692, 9.291, 13.458], [-5.196, 3.446, 13.457], [-8.838, 7.098, 13.494], [-3.05, 5.637, 13.46], [-11.645, 7.781, 13.555], [0.58, 2.0, 13.576], [1.514, 5.377, 14.493], [-7.142, 7.579, 14.518], [-6.442, 4.675, 14.501], [-3.548, 3.945, 14.507], [-5.001, 9.709, 14.537], [-1.363, 6.107, 14.527], [-0.648, 3.228, 14.568], [0.07, 0.325, 14.596], [-4.255, 6.818, 14.556], [-7.844, 10.433, 14.627], [-10.004, 8.294, 14.64], [2.255, 2.521, 14.641], [-5.459, 8.03, 15.843], [-7.62, 5.871, 15.846], [0.312, 6.588, 15.838], [-1.859, 4.429, 15.849], [-2.582, 7.316, 15.837], [1.026, 3.722, 15.874], [-8.325, 8.752, 15.892], [-4.746, 5.15, 15.835], [-1.146, 1.548, 15.865], [-6.163, 10.913, 15.902], [-9.048, 11.632, 15.909], [-11.202, 9.478, 15.919], [-9.526, 9.954, 17.213], [-6.645, 9.226, 17.186], [-11.687, 7.794, 17.213], [-8.808, 7.069, 17.178], [-5.935, 6.35, 17.143], [-3.06, 5.635, 17.145], [-0.183, 4.92, 17.152], [-3.776, 8.508, 17.144], [-5.218, 3.473, 17.144], [-2.344, 2.76, 17.148], [0.538, 2.043, 17.187], [2.7, 4.201, 17.189], [2.208, 2.534, 18.29], [-7.853, 10.437, 18.296], [0.05, 0.375, 18.286], [-10.011, 8.278, 18.297], [-7.136, 7.554, 18.268], [-4.268, 6.842, 18.245], [-1.392, 6.129, 18.246], [-4.972, 9.714, 18.268], [-6.425, 4.681, 18.242], [-3.552, 3.969, 18.246], [-0.678, 3.257, 18.26], [1.483, 5.416, 18.261], [-11.232, 9.496, 20.578], [-8.346, 8.766, 20.584], [-9.075, 11.659, 20.578], [-6.182, 10.929, 20.583], [-7.632, 5.892, 20.574], [-4.767, 5.182, 20.567], [-1.893, 4.471, 20.566], [-5.476, 8.057, 20.576], [-2.607, 7.343, 20.565], [0.266, 6.63, 20.566], [-1.168, 1.596, 20.568], [0.986, 3.75, 20.57], [2.216, 2.528, 22.864], [-7.858, 10.44, 22.877], [0.057, 0.369, 22.865], [-10.02, 8.282, 22.877], [-7.144, 7.559, 22.889], [-4.271, 6.845, 22.887], [-1.394, 6.129, 22.883], [-4.984, 9.724, 22.89], [-6.43, 4.686, 22.887], [-3.552, 3.972, 22.882], [-0.674, 3.256, 22.868], [1.489, 5.413, 22.868], [-9.529, 9.954, 23.967], [-6.653, 9.232, 23.982], [-11.688, 7.793, 23.969], [-8.813, 7.074, 23.986], [-5.936, 6.351, 23.991], [-3.058, 5.635, 23.982], [-0.18, 4.923, 23.972], [-3.777, 8.51, 23.99], [-5.219, 3.476, 23.98], [-2.34, 2.762, 23.974], [0.546, 2.04, 23.954], [2.706, 4.2, 23.956]]}}], "notes_on_the_results": {"notes": ["in cells 1 and 2 the two interfaces together are rich in the semiconductor's anions, as the search could choose among a face's endings and add atoms; a real contact with fewer to draw on could have another barrier", "at electron barriers under 0.11 eV the Fermi level is inside r²SCAN's own conduction band, whose electrons may hold the barrier up", "a negative interface energy may mean that the two crystals gain by reacting, or may come from where a free chemical potential was put in its range. The barrier is that of the arrangements found, and another search could give a different one", "the search could add or remove atoms at the chemical potentials given, as if from a reservoir, and the interface energy includes what that gained; had the two crystals been their only source, with pure elements left over, the same cells would give 1.25 J/m², or less if those elements reacted in turn"]}, "run_times": ["structure search with the learned potential PET-MAD, 3 runs (219 to 332 atoms): 1,370 to 1,729 s each on 16 vCPUs (AMD EPYC, Intel Xeon).", "r²SCAN relaxation in our DFT code, 2 runs (219 to 332 atoms): 333 to 3,046 s each on 60 vCPUs (Intel Xeon).", "r²SCAN single point in our DFT code (332 atoms): 1,081 s on 60 vCPUs (AMD EPYC).", "r²SCAN single point in our DFT code (219 atoms): 200 s on 60 vCPUs (Intel Xeon)."]}